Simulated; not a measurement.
{"formula": "CdSnAs2", "space_group": "I-42d", "property": "point defect", "of": {"defect": "Cd on Sn's site"}, "method": {"name": "r²SCAN+rVV10 supercell at one k-point, searched from several starting structures in PBEsol, corrected for its size, and set against HSE06's band edges, with the energies of the states that are stable or nearly so from a larger supercell of 96 atoms", "program": "VASP 6.6.1, with our DFT code for the band edges and the permittivity, and pydefect 0.10.1 for the correction", "known_error": "This sort of defect wasn't checked systematically, but donors' levels deeper than 0.1 eV were 0.4 eV from measured ones on average, and anion vacancies' 0.6 eV; formation energies were 0.5 eV off for Schottky and Frenkel pairs, nearly all in halides, and a like calculation of neutral oxygen vacancies was 0.8 eV off; those tests had no larger supercell and no host whose gap r²SCAN closes."}, "notes": ["Only the nearest neighbours are listed, so longer bonds may be left out.", "The values leave out spin–orbit coupling."], "caution": "Some of these results are doubtful; see the notes after them.", "values": {"host_band_gap_eV": 0.27, "stable_charges": [0, -1, -2], "further_charges_may_be_stable": true, "transition_levels": [{"charges": "0/-1", "above_valence_band_eV": null, "below_conduction_band_eV": null}, {"charges": "-1/-2", "above_valence_band_eV": 0.15, "below_conduction_band_eV": 0.13}], "formation_energy_with_fermi_level_at_valence_band_top_eV": {"0": null, "-1": 1.49, "-2": 1.64}, "formation_energy_with_fermi_level_in_mid_gap_eV": 1.35, "growth_for_these_energies": {"favours_the_defect": "most", "chemical_potentials_from_elements_at_0_K_eV": {"Cd": -0.17, "Sn": -0.31}, "in_equilibrium_with": ["solid CdAs from the Materials Project"]}, "opposite_growth": {"chemical_potentials_from_elements_at_0_K_eV": {"Cd": -0.55, "Sn": -0.18}, "in_equilibrium_with": ["solid SnAs from the Materials Project"], "adds_to_formation_energy_eV": 0.51}, "unpaired_electrons": {"-1": 1, "-2": 0}}, "structure": {"cell": {"a": 6.116, "c": 11.964}, "sites": [["Cd", "4a", 0, 0, 0], ["Sn", "4b", 0, 0, 0.5], ["As", "8d", 0.2541, 0.25, 0.125]], "relaxed_in": "r²SCAN+rVV10", "starting_structure": "a calculated one from the Materials Project"}, "ground_state": {"method": "r²SCAN+rVV10", "program": "our DFT code", "energy_above_hull_meV_per_atom": 0, "magnetic_order": "none"}, "notes_on_the_results": {"notes": ["Charges from +2 to −2 were calculated, in a supercell of 48 atoms whose images lie 11.4 Å apart. There, at one mean-value k-point, away from Γ, VASP relaxed 17 defect structures with PBEsol, and then, with r²SCAN+rVV10, the best at each charge that the defect held. A relaxation stops, often at its first step in the second functional, once it is predicted to gain under 4 meV more in the first or 8 meV in the second, and that gain is counted. One that runs out of steps may have up to 50 meV left. The size correction (after Kumagai and Oba) uses a static permittivity of 15.5 to 17.0 by axis, from our DFT code's perturbation theory with r²SCAN. That functional gives this crystal next to no gap, so the permittivity is a rough one, from a coarse k-mesh that avoids the points of high symmetry.", "Aligned by the mean electrostatic potential, HSE06's valence-band top lies 0.14 eV below r²SCAN+rVV10's, and its conduction-band bottom 0.11 eV above r²SCAN+rVV10's, whose gap is 0.02 eV with the supercell's settings. Since its bands meet or nearly do, r²SCAN+rVV10's edges needn't be the same states as HSE06's, so whatever rests on them is rough. Unless it is said below, a deep level stays put while those edges move, so its depth changes by that edge's shift.", "With r²SCAN+rVV10, VASP also relaxed the states that are stable or nearly so in a larger supercell, of 96 atoms whose images lie 14.3 Å apart, and corrected them likewise. That changed their energies by +0.20 eV at 0, +0.10 eV at −1 and −0.03 eV at −2. The results include those changes, while the structures and any other state's energy are the first cell's. Counting from the valence-band top, the first cell alone gave (0/−1) at 0.03 eV. A still larger cell might move (−1/−2) and the formation energy by up to as much again, either way.", "The level (0/−1) isn't given: a further hole may well be held like the one before it, but this method can't show how deeply. It isn't known whether the defect can turn positive. At a charge of −1 the hole has a wide orbital made of the band's own states, so that hole's energy is counted from the valence-band top, and moves with it from r²SCAN to HSE06.", "At a charge of −2, it has 4 As at 2.61 Å, where Sn had 4 As at 2.61 Å. At a charge of −1, with one unpaired electron, it has 4 As at 2.60 to 2.64 Å, where Sn had 4 As at 2.61 Å.", "That near the conduction-band bottom, and at so high a charge, (−1/−2) may not lie in the gap at all, given the error of the correction for the cell's size.", "These further numbers aren't settled. By r²SCAN+rVV10's own states, at +2, +1, 0, −1 and −2, (0/−1) lies 0.07 eV inside the valence band. A carrier in a wide orbital is counted from its band edge there, and moves with it from r²SCAN to HSE06. The energy of so spread a hole depends on the cell. At its one k-point, the perfect crystal's highest filled level lies 0.25 eV below the valence-band top.", "These numbers aren't settled, and are only for information. With the Fermi level at the valence-band top, the formation energy came out at 1.47 eV or less at a charge of 0. A bound isn't a run's energy, but that of the next charge with a weakly bound carrier added.", "With the Fermi level at the valence-band top, the formation energy is 2.50 eV at a charge of +2 and 2.02 eV at +1. By these runs those charges are never stable, and in a larger cell the defect may not keep them.", "The remaining notes are on the crystal's structure and ground state.", "The ground state's bands, in r²SCAN+rVV10, touch or overlap only slightly, and that functional can close a real gap."]}, "run_times": {"this_property": ["Our DFT code, r²SCAN single point, 2 runs (8 atoms): 5 s (75 k-points) and 12 s (432 k-points) on 4 vCPUs (AMD EPYC).", "Our DFT code, r²SCAN single point with band energies, 2 runs (8 atoms, 200 k-points): 11 s (bands at 112 k-points) and 23 s (bands at 301 k-points) on 16 vCPUs (Intel Xeon).", "Our DFT code, r²SCAN single point with band energies, 3 runs (8 atoms): from 7 s (75 k-points, bands at 4 k-points) to 15 s (200 k-points, bands at 15 k-points) on 4 vCPUs (AMD EPYC), summing to 31 s.", "Our DFT code, HSE06 single point (8 atoms, 75 k-points): 20 s on 16 vCPUs (AMD EPYC).", "Our DFT code, HSE06 single point with band energies, 3 runs (8 atoms, 75 k-points, bands at 3 k-points): 41 to 86 s each on 16 vCPUs, summing to 3.5 min.", "Our DFT code, r²SCAN DFPT permittivity and Born charges with their ground state (8 atoms, 32 k-points): 4.8 min on 4 vCPUs (AMD EPYC).", "Our DFT code, r²SCAN DFPT Γ-point phonons with their ground state (8 atoms, 32 k-points): 13 min on 4 vCPUs (AMD EPYC).", "pydefect, finite-size charge corrections, 18 runs: 2 to 4 s each on 4 vCPUs, summing to 46 s.", "Its runs, timed or not, include those on the perfect crystal, and any on an element, but not those behind its hull of competing phases."]}}